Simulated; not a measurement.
{"material": "amorphous Nb₀.₇Tm₀.₃O₂.₂ on Si", "family": "amorphous insulators on silicon, germanium and other cubic channels", "design": {"channel": "Si", "host": "Nb", "guest": "Tm", "share": 0.3, "nitrogen": 0}, "what": "band alignment of amorphous Nb₀.₇Tm₀.₃O₂.₂ and Si(001), as the mean of 10 stacks", "method": "A stack is periodic, with two abrupt interfaces on Si(001), and has no native oxide, interlayer or hydrogen. No fixed charge is added. The insulator has just enough extra anions to take the electrons of the faces' cut bonds. The insulator was melted and quenched between the faces by the learned potential PET-MAD, with every mass set to 25 u, under restraints that keep the channel whole, its back bonds free of anions, the anions apart and the film unpolarised. Then r²SCAN relaxed it for up to about eight steps at one k-point, with the channel's inner planes held, and lined up the two sides by the potentials at their atoms. The insulator's edges are medians over 6 cells of the glass alone, which PET-MAD quenched and r²SCAN relaxed. They are from PBE0 with 1/ε∞ of exact exchange, in one snapshot of PET-MAD's zero-point and 300 K vibrations. The channel's edges are HSE06's at r²SCAN's lattice, with the valence edge raised as spin–orbit coupling raises r²SCAN's. The code is our DFT code, but for the channel's lattice and spin–orbit shift and the glass's ε∞, which are VASP's. VASP is version 6.6.1, in our patched build r9 for the channel, and our patched build r10 for the permittivity. Stacks and cells of the glass are tested by their structures, with limits of our own, and those that fail are left out of the means. A stack fails if no chain of bonds leads through its insulator, if it holds a molecule of N₂, or if it partly crystallised. A cell of the glass fails for either of the last two reasons, and also counts as partly crystallised if neighbouring cations' bond-order vectors q₆ overlap by over 0.5 on average. One with a bond between two anions is also run in r²SCAN on 2×2×2 k-points, and fails unless it has a gap of at least 0.5 eV there. Any that fail several tests are counted under only one. The method's own check against measurements was made without these tests. In 2 of the 6 cells of the glass that count, the relaxation stopped with a force of over 0.1 eV/Å left. The largest is 0.51 eV/Å. In 4 of the 6 cells of the glass that count, the conduction edge passes over a different number of empty levels in the snapshot than at rest, so its shift with the vibrations is partly a change of level. PET-MAD gives forces in two ways, as the gradient of its energy and by a quicker direct prediction, which needn't agree with it. The glass alone was quenched with the gradient. The stacks, and the glasses in the method's own check against measurements, were quenched with the direct forces. On average, the middles of the stacks' films are 83% as dense as the glass. The optical permittivity is from r²SCAN in VASP.", "check_against_measurements": {"summary": "This method failed its check, against internal photoemission from one group on 12 channels and photoemission from seven groups on silicon. Between channels, a change in the insulator's conduction edge over the channel's valence edge was 0.68 eV off (root mean square), where 0.5 was allowed and predicting no change gives 0.70. A change of insulator was 0.69 eV off for electrons, against 0.64, and 0.87 for holes, against 0.92. Without silica, both were about twice as far off as predicting no change. Against internal photoemission, the conduction edges of insulators other than silica lay 0.5 eV too low on silicon, on average, and 0.5 eV too high on germanium. Barriers for holes were 0.7 eV too high on average, and Al₂O₃'s and HfO₂'s on silicon 0.9 to 2.3 eV too high. Nine of the alloy channels weren't compared, SiGe among them. The channel's gap, which the barrier for electrons subtracts, is unchecked, as are the density, the permittivity and the bonds.", "properties": {}}, "known_limit": "Where our DFT code holds a lanthanide's 4f shell in the core, it uses pslibrary's PAW files with an added f projector. That projector was set by agreement with VASP, so a repeat in VASP isn't wholly independent.", "caveats": ["The potential feels no long-range field, and it sets where the ions near the interface end up, and so the interface's dipole. Melting eight pairs again in r²SCAN moved their mean barriers by up to 0.7 eV, and the standard errors leave that out.", "A stack has a gap if r²SCAN gives it over 0.3 eV at its one k-point. The others are averaged in, and the mean is unsound if they are the majority.", "The learned potential treated Tm as Lu. DFT has Tm with its 4f shell in the core, so the edges leave out any 4f levels.", "By our own rule, a cell is partly crystallised if its cations' strongest Bragg peak is over half a perfect crystal's. Glassy ones have 0.15 to 0.4 of it, and some lie between.", "The hybrid's gaps of these glasses can miss those of real films by about 2 eV either way. Silica's is 9.9 eV against a measured 8.9 (Afanas'ev and Stesmans, 2000)."], "percent_of_stacks_with_a_gap": 40.0, "channel_gap_ev": 1.117, "values": {"electron_barrier_ev": null, "hole_barrier_ev": null, "insulator_gap_ev": 5.173, "density_g_cm3": 5.33, "optical_permittivity": 4.117}, "standard_errors_of_sampling": {"electron_barrier_ev": 0.128, "hole_barrier_ev": 0.129, "insulator_gap_ev": 0.128, "density_g_cm3": 0.109, "optical_permittivity": 0.103}, "standard_deviation_between_stacks_ev": 0.318, "with_the_glass_edges_from": {"r2scan": {"electron_barrier_ev": null, "hole_barrier_ev": null}, "hse06": {"electron_barrier_ev": null, "hole_barrier_ev": null}, "dielectric_dependent_pbe0_at_rest": {"electron_barrier_ev": null, "hole_barrier_ev": null}}, "tests_of_the_structures": {"stacks": {"calculated": 10, "passed": 10}, "cells_of_the_glass": {"calculated": 6, "passed": 6}}, "definitions": "The barrier for holes is the channel's valence edge less the insulator's, and that for electrons is the insulator's conduction edge less the channel's. By our own rule, the glass's valence edge passes over one filled level for every 20 anions, which in oxides usually puts it 0.2 to 0.7 eV under the highest, and with nitrogen can put it further. Its conduction edge passes over up to as many empty levels that are spread over fewer than ten atoms.", "notes_on_the_results": {"why_null": "Most of this design's stacks have no gap, so charge can cross their interfaces and pin the line-up. The mean barriers are left null, as are those of each stack with no gap."}, "run_times": ["r²SCAN and HSE06 on the channel's crystal in our DFT code (8 atoms): 26 s on 16 vCPUs (Intel Xeon).", "melt and quench of the insulator on the channel with PET-MAD, 10 runs (213 atoms): 555 to 1,135 s each on 16 vCPUs (AMD EPYC, Intel Xeon).", "r²SCAN relaxation of the stack in our DFT code, 10 runs (213 atoms): 129 to 324 s each on 16 vCPUs (AMD EPYC, Intel Xeon).", "melt, quench and vibrations of the glass with PET-MAD, on its energy's gradient, 6 runs (96 atoms): 3,043 to 3,505 s each on 4 vCPUs (AMD EPYC).", "r²SCAN relaxation of the glass in our DFT code, 6 runs (96 atoms): 178 to 826 s each on 16 vCPUs (AMD EPYC, Intel Xeon).", "levels of the glass in our DFT code, once with HSE06 and twice with dielectric-dependent PBE0, 6 runs (96 atoms): 196 to 402 s each on 16 vCPUs (AMD EPYC)."]}